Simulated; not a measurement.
{"formula": "Cs2P3", "space_group": "Fmmm", "property": "surface energy and band edges", "of": {"face": "(1 1 1)", "termination": "Cs, with P at 0.10 Å, Cs at 0.23 Å and P at 0.88 Å beneath it as cut"}, "method": {"name": "r²SCAN+rVV10 on a slab, with HSE06 for the band edges that are marked so", "program": "dft", "known_error": "In our tests on ten faces, ionisation energies were on average 0.4 eV off in HSE06 and 0.8 in r²SCAN, and up to 1.1 and 1.7 too low (MgO), and seven faces' affinities 0.3 and 0.4 eV off on average, and up to 0.9 and 1.2; the surface energy is untested."}, "notes": ["The cut breaks 14.2 Cs–P (3.68 to 3.77 Å) bonds per nm², for the two new faces together.", "The slab is bare and stoichiometric. A learned potential (PET-OMat) chose its cut and starting positions, from which r²SCAN+rVV10 relaxed it, with its middle held. A reconstruction may have been missed."], "caution": "The crystal's structure or ground state is in some doubt; see the notes after the results.", "structure": {"cell": {"a": 9.389, "b": 9.996, "c": 14.922}, "sites": [["Cs", "8f", 0.25, 0.25, 0.25], ["Cs", "8h", 0, 0.2135, 0], ["P", "8i", 0, 0, 0.355], ["P", "16n", 0.1977, 0, 0.428]], "relaxed_in": "r²SCAN+rVV10", "starting_structure": "a measured one from the Crystallography Open Database", "slab": {"atoms": 40, "thickness_A": 24.9, "surface_cell": {"a": 6.86, "b": 8.82, "gamma": 111.4}}}, "values": {"surface_energy_J_per_m2": 0.22, "ionisation_energy_eV": 2.52, "electron_affinity_eV": 1.51, "ionisation_energy_hse06_eV": 2.69, "electron_affinity_hse06_eV": 1.32, "gap_at_face_eV": 1.01, "tensile_surface_stress_averaged_over_directions_N_per_m": 0.2, "outer_atoms_move_out_from_slab_middle_A": {"Cs": 0.0}}, "ground_state": {"method": "r²SCAN+rVV10", "program": "dft", "energy_above_hull_meV_per_atom": 0, "magnetic_order": "none"}, "notes_on_the_results": {"notes": ["The remaining notes are on the crystal's structure and ground state.", "At its size, the gap in r²SCAN+rVV10 is typically 20 to 40% too narrow, by our tests, and can be under half the real one."]}, "run_times": {"this_property": ["The learned potential PET-OMat, first guess at the structure, which DFT may not use (10 atoms): 11 s on 4 vCPUs (Intel Xeon).", "The learned potential PET-OMat, screening and relaxations of candidate slabs, 3 runs (at most 128 atoms): from 52 s (1 face) to 5.0 min (13 faces) on 16 vCPUs (AMD EPYC), summing to 7.0 min.", "r²SCAN+rVV10 relaxation in a fixed cell, 2 runs (cell with vacuum): 41 s (20 atoms, 9 k-points, 5 steps) and 43 s (30 atoms, 6 k-points, 4 steps) on 4 vCPUs (Intel Xeon 6975P-C).", "r²SCAN+rVV10 relaxation in a fixed cell (40 atoms, 6 k-points, cell with vacuum, 4 steps): 24 s on 16 vCPUs (AMD EPYC).", "r²SCAN+rVV10 single point, 6 runs: from 6 s (10 atoms, 36 k-points) to 70 s (40 atoms, 6 k-points, cell with vacuum) on 4 vCPUs, summing to 2.4 min.", "r²SCAN+rVV10 relaxation in a fixed cell, 3 runs (cell with vacuum): from 10 s (30 atoms, 9 k-points, 2 steps) to 40 s (60 atoms, 6 k-points, 4 steps) on 16 vCPUs (AMD EPYC), summing to 73 s.", "r²SCAN+rVV10 single point, 5 runs (cell with vacuum): from 9 s (30 atoms, 9 k-points) to 21 s (60 atoms, 6 k-points) on 16 vCPUs (AMD EPYC), summing to 65 s.", "r²SCAN+rVV10 single point (20 atoms, 4 k-points, cell with vacuum): 18 s on 4 vCPUs (Intel Xeon).", "r²SCAN+rVV10 single point with band energies, 3 runs (cell with vacuum): from 32 s (30 atoms, 9 k-points, bands at 20 k-points) to 66 s (60 atoms, 6 k-points, bands at 14 k-points) on 16 vCPUs (AMD EPYC), summing to 2.4 min.", "r²SCAN+rVV10 single point with band energies, 2 runs (10 atoms, bands at 1 k-point): 8 s (45 k-points) and 8 s (3×3×3 k-mesh) on 4 vCPUs (Intel Xeon).", "HSE06 single point with band energies (10 atoms, 45 k-points, bands at 4 k-points): 20 s on 16 vCPUs (Intel Xeon).", "HSE06 single point, 3 runs (cell with vacuum): from 21 s (20 atoms, 4 k-points) to 36 s (40 atoms, 2 k-points) on 16 vCPUs, summing to 89 s.", "Together these used 4.0 vCPU-hours.", "These runs were for 3 cuts of its faces together."]}}